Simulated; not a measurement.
{"step": "SiHF2* → SiF2* + H*", "face": "Rh(100)", "about": "Part of a network of reactions for the thermal atomic layer deposition of Rh on itself. The slab was cut from the crystal at rev-vdW-DF2's lattice (a = 3.811 Å), and is 7.6 Å thick, with its lowest 60% of atoms held. In rev-vdW-DF2 its surface energy is 14% above that of the lowest face that was tried, (111). In rev-vdW-DF2's tests of this slab with Cl, CO and an adatom, a finer k-mesh than the energies' moved an energy of adsorption by up to 0.01 eV (0.6%), a wider cell (where the site was the same) by 0.007 eV (0.4%), and more held layers by 0.02 eV (1.1%), where the percentages are of those energies' mean size.", "method": "Plane-wave PAW DFT in our DFT code. rev-vdW-DF2 made the structures and vibrations, from starts that learned potentials proposed, and r²SCAN+rVV10, optB88-vdW and RPBE are single points on those structures. optB88-vdW is close kin to rev-vdW-DF2, so their agreement shows little, and RPBE has no dispersion, so it binds large fragments too weakly. A star marks what is adsorbed. Each fragment is alone in its cell on a clean face, where a film that grows is crowded and rough. Energies are electronic, with no zero-point energy unless they say so. The slab is Rh80, with its lowest 48 atoms held, in a cell of 1.16 nm² by 25 Å, with a dipole correction. Its k-mesh is 2×2 shifted for structures and 3×3 for energies, which are extrapolated from a Gaussian smearing of 0.2 eV. Each energy had a search for lower electronic states. rev-vdW-DF2's also tested for a magnet, and the other methods have spin only where it found one. Wavenumbers are with the slab held still, so by the reduced mass the stretch of a bond to one of its atoms is too low, by up to about half where that atom is much the lighter. Reactants and products are each at their lowest found, and apart, from runs that aren't among those timed here. Atoms count as bonded within 1.22 times the sum of their covalent radii plus 0.1 Å, and hollows of different stacking aren't told apart.", "search": "The learned potential PET-MAD began 18 scans and 40 guesses with the bonds half made, and refined the lowest. Another learned potential climbed from 32 copies of the lowest tops. DFT tried 3 of the lowest paths, and a lower one may exist. Moves between sites and conformers are taken to be faster than the step. One calculator jumped between all these structures, which is the likely cause of any warning on its trajectory's energy.", "known_errors": ["Against 15 barriers of small molecules on Ru, Rh, Ir and NiAl, derived from measurements (three are those of functionals that match molecular beams, one of them RPBE), the mean absolute error was 0.41 eV (46% of the mean size) in rev-vdW-DF2, 0.50 (55%) in r²SCAN+rVV10, 0.35 (39%) in optB88-vdW and 0.16 (18%) in RPBE. On average rev-vdW-DF2 put the 7 from the gas 0.56 eV (77%) too low, the 5 splittings on the surface 0.29 eV (31%) too low and the 3 recombinations 0.28 eV (22%) too high. In rev-vdW-DF2, 29 differences between them of over 0.2 eV (0.87 on average) were 58% off, and 86% had the right sign. So rev-vdW-DF2 missed our pass mark (0.2 eV and 25%, with differences under 50% off and 85% right in sign). RPBE met it. Trends between faces are barely tested. No measured case had a halogen, a precursor or a large ligand, or was on Mo or a silicide.", "A random 162 steps were searched again on PET-MAD alone, about three times as hard and from another seed. In rev-vdW-DF2 its top was over 0.1 eV lower (about 14% of a typical barrier) in 24, and that much higher in 11. Only 10 of the lower ones were converged saddles that lead to the products, and those were at most 0.5 eV lower.", "As a test of the program alone, VASP made r²SCAN+rVV10 single points on the same structures for 1099 steps of smaller fragments without spin. Its barriers differed from our DFT code's by a mean 0.004 eV (0.6% of their mean size), and by at most 0.03."], "outcome": "In DFT a rough band between a minimum of the reactants and one of the products showed no saddle above both, so the top is the highest minimum on it.", "top_above_the_reactants_eV": {"rev-vdW-DF2": 0.0, "r²SCAN+rVV10": 0.0, "optB88-vdW": 0.0, "RPBE": 0.0, "range": "0.00 eV, of values near zero (0.00 eV without RPBE)"}, "reaction_energy_eV": {"rev-vdW-DF2": -1.08, "r²SCAN+rVV10": -1.17, "optB88-vdW": -0.98, "RPBE": -0.99, "range": "0.19 eV, 18% of their mean size (0.19 eV without RPBE)", "signs": "agree"}, "rates": {"about": "By transition-state theory, at kT/h over the highest in free energy of the top and the two sides, with no tunnelling, diffusion or count of equivalent paths. Where two fragments meet, a constant is per site, and is to be multiplied by both coverages. The adsorbate's atoms vibrate harmonically on a rigid slab, with imaginary modes and those under 50 cm⁻¹ raised to that, which understates the entropy of what is loosely bound.", "°C": [200, 300, 400], "forward": {"rev-vdW-DF2_zero_point_change_to_the_top_eV": 0.0, "rev-vdW-DF2_prefactor_over_the_top_at_300_°C_per_s": "1.2e+13", "log10_rate_constant_per_s": {"rev-vdW-DF2": [13.0, 13.1, 13.1], "r²SCAN+rVV10": [13.0, 13.1, 13.1], "optB88-vdW": [13.0, 13.1, 13.1], "RPBE": [13.0, 13.0, 13.1], "range": [0.0, 0.1, 0.0], "range_without_RPBE": [0.0, 0.0, 0.0]}}, "backward": {"rev-vdW-DF2_zero_point_change_to_the_top_eV": 0.05, "rev-vdW-DF2_prefactor_over_the_top_at_300_°C_per_s": "3.0e+13", "log10_rate_constant_per_s": {"rev-vdW-DF2": [1.3, 3.5, 5.0], "r²SCAN+rVV10": [0.3, 2.7, 4.4], "optB88-vdW": [2.4, 4.4, 5.8], "RPBE": [2.2, 4.3, 5.7], "range": [2.1, 1.7, 1.4], "range_without_RPBE": [2.1, 1.7, 1.4]}}}, "in_rev-vdW-DF2": {"apart": {"SiHF2*": "Si to 1 Rh", "SiF2*": "Si to 2 Rh", "H*": "H to 2 Rh"}, "along_the_path": {"before": {"eV_against_the_top_on_the_structures_mesh": 0.0, "parting_Si2–H3_Å": 1.49, "bonded": "Si to 1 Rh"}, "top": {"eV_against_the_top_on_the_structures_mesh": 0.0, "parting_Si2–H3_Å": 1.49, "bonded": "Si to 1 Rh"}, "after": {"eV_against_the_top_on_the_structures_mesh": -1.16, "parting_Si2–H3_Å": 2.84, "bonded": "Si to 2 Rh; H to 2 Rh"}}, "at_the_top": {"bonds_to_the_slab_Å": {"Si2–Rh(s)": [2.3]}, "own_bonds_Å": {"F1–Si2": 1.63, "Si2–H3": 1.49, "Si2–F4": 1.63}, "bader_charge_e": 0.22, "bader_charges_e": {"F1": -0.86, "Si2": 2.56, "H3": -0.62, "F4": -0.86}, "work_function_eV": {"clean": 5.37, "with_it": 5.62}, "d_band_centre_of_the_bonded_atoms_when_clean_eV": -1.69, "largest_move_of_a_slab_atom_Å": 0.02, "wavenumbers_cm-1": "28 36 39 128 152 285 325 741 754 772 802 2126", "structure_Å": "F1 0.00 0.00 2.69; Si2 -1.56 0.25 2.26; H3 -2.35 -0.62 3.18; F4 -1.84 1.76 2.77; Rh(s) -1.98 -0.10 0.02"}}, "run_times": ["a search for a fragment's poses with the learned potential PET-MAD (84 atoms): 679 s on 16 vCPUs (AMD EPYC).", "a search for a step's saddles with the learned potential PET-MAD (84 atoms): 1,395 s on 16 vCPUs (Intel Xeon).", "rev-vdW-DF2 search for a saddle and its ends in our DFT code, with the learned potential PET-MAD choosing the steps, 2 runs (84 atoms): 348 to 1,884 s each on 16 vCPUs (AMD EPYC).", "rev-vdW-DF2 relaxation of a slab in our DFT code (80 atoms): 67 s on 16 vCPUs (Intel Xeon).", "rev-vdW-DF2 single point on a slab in our DFT code, with a search for lower electronic states, 3 runs (80 to 84 atoms): 36 to 509 s each on 16 vCPUs (AMD EPYC).", "r²SCAN+rVV10 single point on a slab in our DFT code, with a search for lower electronic states, 2 runs (80 to 84 atoms): 157 to 195 s each on 16 vCPUs (AMD EPYC).", "optB88-vdW single point on a slab in our DFT code, with a search for lower electronic states, 2 runs (80 to 84 atoms): 49 to 129 s each on 16 vCPUs (AMD EPYC, Intel Xeon).", "RPBE single point on a slab in our DFT code, with a search for lower electronic states, 2 runs (80 to 84 atoms): 105 to 153 s each on 16 vCPUs (Intel Xeon).", "searches for saddles and their ends with a learned potential, and not DFT (84 atoms): 10 s on one shared H100.", "rev-vdW-DF2 force constants of an adsorbate by finite differences in our DFT code (84 atoms): 644 s on 16 vCPUs (AMD EPYC)."]}